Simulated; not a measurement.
{"formula": "Cs2Pd(N3)4", "space_group": "P2_1/c", "property": "point defect", "of": {"defect": "Cs vacancy"}, "method": {"name": "r²SCAN supercell at one k-point, searched from several starting structures in PBEsol, corrected for its size, and set against HSE06's band edges", "program": "VASP 6.6.1, with our DFT code for the band edges and the permittivity, and pydefect 0.10.1 for the correction", "known_error": "This sort of defect wasn't checked systematically, but donors' levels deeper than 0.1 eV were 0.4 eV from measured ones on average, and anion vacancies' 0.6 eV, and localised holes were up to 0.8 eV too deep; formation energies were 0.5 eV off for Schottky and Frenkel pairs, nearly all in halides, and a like calculation of neutral oxygen vacancies was 0.8 eV off."}, "notes": ["Charges from +3 to −1 were calculated, in a supercell of 60 atoms whose images lie 10.2 Å apart. There, at one mean-value k-point, away from Γ, VASP relaxed eight defect structures with PBEsol, and then, with r²SCAN, the best at each charge that the defect held. A relaxation stops, often at its first step in the second functional, once it is predicted to gain under 4 meV more in the first or 8 meV in the second, and that gain is counted. One that runs out of steps may have up to 50 meV left. The size correction (after Kumagai and Oba) uses a static permittivity of 4.9 to 9.6 by axis.", "In such a compound of Pd, HSE06's gap may be too wide as well as too narrow, and the levels' depths err with it. The edges' error also passes into the formation energies of charged states, and of those with a shallow or localised carrier.", "The remaining notes are on the crystal's structure and ground state.", "r²SCAN makes azides too stable beside N₂. So an azide can seem stable though the real one would release energy by giving off N₂.", "The gap in r²SCAN is typically 20 to 30% too narrow, by our tests."], "caution": "Some of these results are doubtful; see the notes after them.", "structure": {"cell": {"a": 7.158, "b": 7.331, "c": 11, "beta": 104.83}, "sites": [["Cs", "4e", 0.2901, 0.161, 0.3184], ["Pd", "2a", 0, 0, 0], ["N", "4e", 0.1336, 0.5731, 0.3649], ["N", "4e", 0.1585, 0.6794, 0.6265], ["N", "4e", 0.1928, 0.6685, 0.0993], ["N", "4e", 0.2343, 0.5198, 0.0825], ["N", "4e", 0.2935, 0.6348, 0.3887], ["N", "4e", 0.4471, 0.6945, 0.4025]], "relaxed_in": "r²SCAN", "starting_structure": "a calculated one from the Open Quantum Materials Database"}, "values": {"host_band_gap_eV": 3.0, "stable_charges": [0, -1], "further_charges_may_be_stable": true, "transition_levels": [{"charges": "0/-1", "above_valence_band_eV": 1.1, "below_conduction_band_eV": 1.9, "kind": "hole localised at the defect"}], "formation_energy_with_fermi_level_at_valence_band_top_eV": {"0": 3.51, "-1": 4.61}, "formation_energy_with_fermi_level_in_mid_gap_eV": 3.11, "growth_for_these_energies": {"chemical_potentials_from_elements_at_0_K_eV": {"Cs": -0.77}, "in_equilibrium_with": ["the phases into which the crystal would decompose, in its place", "solid CsN₃ from the Materials Project"]}, "unpaired_electrons": {"0": 1, "-1": 0}, "capture_of_a_carrier": {"charge_before": 0, "captures": "electron", "zero_phonon_line_eV": 1.9, "relaxation_energy_eV": 0.56, "mean_phonon_energy_meV": 88, "huang_rhys_factor": null, "classical_barrier_to_nonradiative_capture_eV": 0.79, "emission_peak_if_radiative_eV": 1.34, "emission_width_at_300_K_eV": 0.54}}, "ground_state": {"method": "r²SCAN", "program": "our DFT code", "energy_above_hull_meV_per_atom": 285, "magnetic_order": "none"}, "notes_on_the_results": {"notes": ["Aligned by the mean electrostatic potential, HSE06's valence-band top lies 0.60 eV below r²SCAN's, and its conduction-band bottom 0.50 eV above r²SCAN's, whose gap is 1.91 eV with the supercell's settings. Unless it is said below, a deep level stays put while those edges move, so its depth changes by that edge's shift.", "At the level (0/−1) the hole is localised on a single Pd (one with 4 N neighbours). Its energy is taken from the orbital that it empties, in the distorted cell with that orbital filled, since r²SCAN would spread it out, and moves with the valence-band top from r²SCAN to HSE06. It isn't known whether the defect can turn positive, since no starting structure put a second hole into the first one's distortion.", "At a charge of −1, its 14 nearest N (at first 3.25 to 3.93 Å away) move by up to 0.3 Å outwards, and its nearest Pd (at first 3.77 Å away) moves by under 0.05 Å on average. At a charge of 0 the defect has the localised hole. 47% of its orbital is on one Pd, with 50% in all on four N nearby. The Pd's 4 bonds to N, of 2.04 Å, change by between −0.07 and +0.01 Å. Farther out, one Cs at 5.49 Å moves most, by 0.25 Å.", "By these energies the crystal can't form from N₂ at 1000 K and 1 bar (−1.03 eV for N), so, of the growths that its competing phases allow, the one that needs the least of that gas is taken, whether or not it is the best. These energies put the crystal 278 meV per atom above its competing phases of other formulas, so it is taken as level with them, which narrows the chemical potentials' range or fixes them.", "At a charge of 0 the defect can capture an electron from the conduction-band bottom, which frees 1.90 eV. The atoms then move, by 5.3 amu^½ Å in mass-weighted distance, and give 0.56 eV to phonons, so the emission peaks at 1.34 eV. Of that relaxation, 0.32 eV is the correction for the cell's size, mostly for the ions' polarisation beyond it. The motion and its forces are only those within the cell. By the forces that set off that motion, the phonons' mean energy is 88 meV, and so the Huang–Rhys factor is 6.4. That makes the band 0.52 eV wide at half its height in the cold, and 0.54 eV at 300 K. The two states' parabolas cross 0.79 eV up, which is the classical barrier to capture without light. Any error in HSE06's gap passes into these energies. Stiff modes rule the phonons' mean energy, and far softer ones the atoms' motion, so that Huang–Rhys factor can't be trusted. The electron is taken from its band's edge, though by this method it first traps itself in this crystal, by 0.74 eV, which would lower the zero-phonon line by as much. In our tests in GaN, this method's emission peaks were 0.15 to 0.9 eV too low.", "By this method a hole also traps itself in the perfect crystal, by 0.52 eV, so no more than the rest of its depth binds it to the defect.", "No growth is in equilibrium with so unstable a crystal. Its own atoms' chemical potentials are on average 0.28 eV higher than those that are used, and one element's may be many times that, which would shift the formation energies, but not the levels."]}, "run_times": {"this_property": ["Our DFT code, r²SCAN single point (30 atoms, 24 k-points): 10 s on 4 vCPUs (AMD EPYC).", "Our DFT code, HSE06 single point with band energies (30 atoms, 24 k-points, bands at 2 k-points): 3.3 min on 32 vCPUs (Intel Xeon).", "Our DFT code, r²SCAN single point with band energies (30 atoms, 36 k-points, bands at 4 k-points): 7 s on 16 vCPUs (Intel Xeon).", "Our DFT code, r²SCAN DFPT Γ-point phonons, permittivity and Born charges with their ground state (30 atoms, 24 k-points, further k-points of its own for the field's response): 2.8 min on 16 vCPUs (Intel Xeon).", "pydefect, finite-size charge corrections, 23 runs: 1 to 5 s each on 4 vCPUs (AMD EPYC), summing to 76 s.", "Its runs, timed or not, include those on the perfect crystal, and any on an element, but not those behind its hull of competing phases."]}}